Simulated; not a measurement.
{"formula": "Y2Fe3Ru", "space_group": "P6_3/mmc", "property": "magnetocrystalline anisotropy and orbital moments", "method": {"name": "r²SCAN with spin–orbit coupling, in the projected form, by second variation, summed by tetrahedra, without the spins' canting", "program": "dft", "known_error": "On 20 ferromagnetic metals in our tests, given their measured structures and orders, it had the measured easy direction for 16 and the anisotropy constant within a factor of two for 10, but another order can reverse its sign. r²SCAN has no unique form for spins that can tilt. On 60 random magnets with small cells, in the DFT code but with smearing, older PAW data and coarser k-meshes, the spin–orbit part in its multicollinear form, which we trust less, differed from the projected form's by a median of 21%, and had the other sign for 6."}, "notes": ["The anisotropy is for 0 K, and includes the dipolar energy. We haven't tested the orbital moments against measurements.", "The remaining notes are on the crystal's structure and ground state.", "r²SCAN puts the magnetic metals Cr, Fe and Co too low in energy beside many of their compounds, so one that has been made can seem unstable, most of all where that element is among its competing phases.", "r²SCAN can give a metal moments that are too large, or that the real one lacks, and can choose the wrong order."], "values": {"anisotropy_constant_MJ_per_m3": -0.7, "anisotropy_energy_meV_per_magnetic_atom": -0.15, "easy_plane_at_right_angles_to": "c", "direction_is_clear_of_the_k_point_error": true, "field_that_turns_it_out_of_the_plane_T": 2.3, "spin_magnetisation_T": 0.78, "orbital_moments_μB": {"spins along c": {"Y": -0.002, "Fe": 0.05, "Ru": 0.034}, "spins along a": {"Y": -0.004, "Fe": 0.053, "Ru": 0.016}}}, "structure": {"cell": {"a": 5.205, "c": 8.761}, "sites": [["Y", "4f", "1/3", "2/3", 0.0635], ["Fe", "6h", 0.8347, 0.6694, 0.25], ["Ru", "2a", 0, 0, 0]], "relaxed_in": "r²SCAN", "starting_structure": "a calculated one from the Alexandria database"}, "ground_state": {"method": "r²SCAN", "program": "dft", "energy_above_hull_meV_per_atom": 77, "magnetic_order": "ferromagnetic"}, "notes_on_the_results": {"notes": ["Spin–orbit coupling is added to the collinear state by second variation. In r²SCAN the spin moments within atomic spheres are Y −0.40, Fe 2.79, Ru 0.61 μB. The magnetic atoms are taken to be those of Fe.", "The spins lie in the plane at right angles to c. Along c they cost 0.150 meV per magnetic atom more, so K = −0.70 MJ/m³, to within about 0.04 from the k-points and how they are summed.", "In meV per magnetic atom, the energy along a less that along c is made of −0.097 from spin–orbit coupling in second variation with smearing, −0.006 from removing the smearing and −0.047 from the dipolar fields between the atoms (without a sample's shape). Half the change in each element's spin–orbit energy is Y −0.004, Fe +0.148, Ru −0.237. That splits what two elements cause together equally between them, and would add up to the first part if second order were exact.", "Orbital moments are means over a site's atoms, projected on orthogonalised (Löwdin) atomic orbitals, in second variation, and positive where parallel to the atom's spin.", "As a magnet it has no easy axis, and so no magnetic hardness.", "The dipolar part is summed over the spin density of the run without spin–orbit coupling. It leaves out each atom's field on itself, taking an atom to be all the points that lie nearest to it. With touching spheres as the atoms, it would be −0.046 meV per magnetic atom, in place of −0.047.", "In its projected form, r²SCAN sees the spin density only along the direction that is being tested, so a tilt of the spins away from that direction has no exchange field. Symmetry lets the spins cant when they lie along some of these directions. The projected form leaves out the energy of that canting, which can exceed the whole anisotropy, and reverse its sign.", "The finest k-mesh has 1,960 points. The directions' energies are summed on it by tetrahedra, which have no smearing but converge more slowly with the k-mesh. The density, the spin and orbital moments and the elements' shares have a Gaussian smearing of 0.1 eV. The PAW data and the cutoff, of 561 eV, are the defaults of the DFT code."]}, "run_times": {"this_property": ["r²SCAN single point (12 atoms, 245 k-points, spin-polarised): 22 s on 4 vCPUs (Intel Xeon).", "NumPy and SciPy, dipolar sum over the spin density: 7 s on 4 vCPUs (Intel Xeon).", "r²SCAN single point with force-theorem magnetic anisotropy, continued from the converged state (12 atoms, 245 k-points, 1,960-point k-mesh for the non-self-consistent bands, spin-polarised): 3.2 min on 4 vCPUs (Intel Xeon).", "Together these used 15 vCPU-minutes."]}}